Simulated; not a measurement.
{"formula": "Y2IrZn", "space_group": "Fm-3m", "property": "Mössbauer parameters", "of": {"nucleus": "193Ir"}, "method": {"name": "r²SCAN", "program": "dft", "known_error": "In our tests its isomer shifts missed 7 measured ones by 0.12 mm/s on average, of a range of 2.5, but none was in an alloy."}, "notes": ["The parameters are for atoms at rest. They are calculated with harder PAW data than usual. Velocities are for the γ ray of 73 keV.", "The isomer shift is against Ir metal, from the density at the nucleus by a straight line that is fitted to the measured shifts of 7 sites. So few sites make the known error itself unsure, and five of them are complex ions, which we calculated in salts of our own choice.", "The values leave out spin–orbit coupling."], "structure": {"cell": {"a": 6.944}, "sites": [["Y", "8c", 0.25, 0.25, 0.25], ["Ir", "4a", 0, 0, 0], ["Zn", "4b", 0.5, 0.5, 0.5]], "relaxed_in": "r²SCAN", "starting_structure": "a calculated one from the Materials Project"}, "values": {"sites": {"Ir": {"isomer_shift_mm_per_s": 1.69, "quadrupole_splitting_mm_per_s": 0}}}, "ground_state": {"method": "r²SCAN", "program": "dft", "energy_above_hull_meV_per_atom": 40, "magnetic_order": "none"}, "notes_on_the_results": {"notes": ["By Löwdin's projections, Ir's d orbitals hold 8.16 electrons. These counts move charge from anions to cations, so they compare only between sites with like neighbours, and to about 0.03 electron.", "The remaining notes are on the crystal's structure and ground state.", "Another structure of this formula, one from Alexandria in space group P2_1/m, lies 31 meV per atom below the crystal."]}, "run_times": {"this_property": ["r²SCAN single point with electric field gradients, 2 runs (4 atoms, 800 eV cutoff): 20 s (17×17×17 k-mesh) and 43 s (23×23×23 k-mesh) on 4 vCPUs (AMD EPYC).", "r²SCAN single point (4 atoms, 14×14×14 k-mesh): 8 s on 4 vCPUs (AMD EPYC).", "Together these used 4.7 vCPU-minutes."]}}